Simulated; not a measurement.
{"formula": "Na2LaPuO6", "space_group": "P2_1/c", "property": "refractive index and optical absorption", "method": {"name": "r²SCAN by independent particles, moved to HSE06's gap, without excitons, local fields, phonons or spin–orbit coupling", "program": "dft", "known_error": "We have no test on magnets, and in our tests on 54 other crystals with direct gaps over 1.2 eV, it missed the refractive index measured below the gap by 3% on average."}, "notes": ["Spin–orbit coupling, which is left out, splits a partly filled f shell, and may change the gap and this spectrum markedly.", "The onsets share the error of HSE06's gap. We have no test on such magnets, and in our tests on four magnetic dioxides of actinides HSE06 missed the measured gap by 0.3 eV on average.", "The remaining notes are on the crystal's structure and ground state.", "A partly filled 5f shell has several states in r²SCAN, and a calculation can end in one that is up to 0.1 eV per atom above the lowest, with another gap and another ranking of the magnetic orders.", "r²SCAN puts the filled 5f levels of plutonium too high and the empty ones too low, so the real gap may be much wider than r²SCAN's, as it was by 1.5 to 2 eV in our tests of three dioxides.", "With spin–orbit coupling a gap in r²SCAN is usually too narrow, so it needn't be nearer the real one than the gap without.", "r²SCAN can choose the wrong magnetic order, or give one to a crystal that really has none."], "caution": "The crystal's structure or ground state is in some doubt; see the notes after the results.", "structure": {"cell": {"a": 5.765, "b": 6, "c": 10.139, "beta": 124.68}, "sites": [["Na", "4e", 0.2467, 0.0428, 0.7405], ["La", "2a", 0, 0, 0], ["Pu", "2d", 0.5, 0, 0.5], ["O", "4e", 0.1646, 0.0614, 0.2752], ["O", "4e", 0.2582, 0.6688, 0.0473], ["O", "4e", 0.4103, 0.221, 0.0717]], "relaxed_in": "r²SCAN", "starting_structure": "a calculated one from the Alexandria database"}, "values": {"refractive_index_at_long_wavelengths": 2.13, "electronic_permittivity": 4.53, "refractive_index_at_589_nm": 2.24, "refractive_index_at_589_nm_by_polarisation": {"at 13° from a": 2.23, "at 22° from c": 2.24, "along b": 2.25}, "birefringence_at_long_wavelengths": 0.013, "birefringence_at_589_nm": 0.017, "abbe_number": 12, "onset_of_direct_absorption_at_1_per_μm_eV": 3.42, "onset_above_band_gap_eV": 0.1, "onset_of_direct_absorption_at_10_per_μm_eV": 3.51, "direct_absorption_at_589_nm_per_μm": 0, "efficiency_of_an_ideal_solar_cell_0.5_μm_thick_by_direct_absorption_percent": 1.6}, "ground_state": {"method": "r²SCAN", "program": "dft", "energy_above_hull_meV_per_atom": 33, "magnetic_order": "antiferromagnetic"}, "notes_on_the_results": {"notes": ["Every transition is moved up by 1.19 eV, which makes the least direct gap 3.33 eV, as in HSE06. That is also its band gap.", "The transition across r²SCAN's least direct gap is forbidden or nearly so: its Kane energy 2|p|²/m is under 0.01 eV. The first transition at that point whose mean Kane energy is 1 eV or more lies 2.51 eV higher.", "The polarisations' onsets lie close together: their spread, from where one reaches 1 per μm to where all do, is 0.03 eV.", "Up to 10 eV, the mean ε₂, smoothed by 0.1 eV, has peaks of 5.5 at 3.9 eV, 6.5 at 6.1 eV, 5.3 at 7.5 eV and 4.2 at 8.5 eV.", "In a magnet one shift for all transitions is crude, and those within an ion's own shell, which colour many such crystals, are missing. With Pu, spin–orbit coupling could lower the edge by anything from almost nothing to about 1.2 eV, and no value from this spectrum is corrected for that. If p, d or f levels of Pu form a band edge, spin–orbit coupling mixes them, which can brighten a weak or forbidden transition, though not one that parity forbids. r²SCAN misplaces the f levels of La and Pu, so the transitions from or to them are unreliable.", "The remaining notes are on the crystal's structure and ground state.", "The ground state's moments on plutonium are the spins alone, without the orbital moments that spin–orbit coupling brings. The real moments on plutonium, and their order, may be quite different, or they may vanish.", "The ground state's band edges weren't searched for again with spin–orbit coupling, so its gap with that may be too wide."]}, "run_times": {"this_property": ["HSE06 single point with band energies, 2 runs (40 atoms, 12 k-points, bands at 4 k-points, spin-polarised): 9.8 to 11 min each on 32 vCPUs (Intel Xeon).", "PBEsol+U single point, 2 runs (40 atoms, 9 k-points, spin-polarised): 64 to 81 s each on 4 vCPUs (AMD EPYC).", "PBEsol+U search for the lowest filling of the orbitals (40 atoms, 9 k-points, spin-polarised, light settings): 2.3 min on 4 vCPUs (AMD EPYC).", "r²SCAN single point with independent-particle optics, 2 runs (40 atoms, 80 k-points, spin-polarised): 4.2 min (1 k-point for the optics, 153 empty bands) and 80 min (218 empty bands, k·p interpolation between the k-points) on 16 vCPUs (Intel Xeon).", "Together these used 34 vCPU-hours."]}}